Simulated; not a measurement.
{"formula": "Ag3PtF8", "space_group": "C222", "property": "band gap", "method": {"name": "HSE06, without phonons or spin–orbit coupling", "program": "dft", "known_error": "We have no test on such magnets, and in our tests on 44 magnetic insulators of 3d metals HSE06 missed the measured gap by 0.7 eV on average."}, "notes": ["The least direct gap is taken within one spin.", "HSE06 with spin–orbit coupling isn't set up here for magnets.", "Spin–orbit coupling, which is left out, may change this gap.", "Coordinates of k are in the reciprocal axes of the conventional cell.", "The remaining notes are on the crystal's structure and ground state.", "Without a U, r²SCAN can turn an insulating oxide or halide with moments into a metal.", "r²SCAN can give a metal moments that are too large, or that the real one lacks, and can choose the wrong order."], "caution": "The crystal's structure or ground state is in some doubt; see the notes after the results.", "structure": {"cell": {"a": 5.595, "b": 10.814, "c": 6.954}, "sites": [["Ag", "2a", 0, 0, 0], ["Ag", "4k", 0.25, 0.25, 0.7601], ["Pt", "2d", 0, 0, 0.5], ["F", "4g", 0, 0.1947, 0], ["F", "4h", 0, 0.1806, 0.5], ["F", "8l", 0.2348, 0.0045, 0.7053]], "relaxed_in": "r²SCAN", "starting_structure": "a calculated one from the Alexandria database"}, "values": {"band_gap_eV": 0.17, "gap_type": "indirect", "valence_top_at": "Γ", "conduction_bottom_at": "zone-boundary point k = (0, 1, 0)", "least_direct_gap_eV": 0.21, "least_direct_gap_at": "zone-boundary point k = (0, 1, 0)", "band_gap_with_spin_orbit_eV": null, "sizes_of_the_largest_moments_within_atomic_spheres_μB": {"Ag": 0.52, "F": 0.13}}, "ground_state": {"method": "r²SCAN", "program": "dft", "energy_above_hull_meV_per_atom": 59, "band_gap_eV": 0.0, "band_gap_with_spin_orbit_eV": 0.0, "magnetic_order": "ferromagnetic", "kind_of_order_is_decided_in_this_method": false}, "notes_on_the_results": {"notes": ["Both edges belong to the minority spin.", "The remaining notes are on the crystal's structure and ground state.", "The magnetic order is undecided, since the lowest states are too close to rank with confidence.", "The ground state's Fermi level lies about 0.3 eV below a gap of about 1.5 eV, with 1 hole between them for every 12 atoms."]}, "run_times": {"this_property": ["HSE06 single point with band energies, 2 runs (12 atoms, 90 k-points, spin-polarised): 1.7 min (bands at 4 k-points) and 3.0 min (bands at 9 k-points) on 16 vCPUs (AMD EPYC).", "PBEsol+U single point, 2 runs (12 atoms, 3×3×3 k-mesh, spin-polarised): 18 to 20 s each on 4 vCPUs (Intel Xeon).", "PBEsol+U search for the lowest filling of the orbitals (12 atoms, 3×3×3 k-mesh, spin-polarised, light settings): 21 s on 4 vCPUs (Intel Xeon).", "HSE06 single point with band energies (12 atoms, 90 k-points, bands at 9 k-points, spin-polarised): 11 min on 16 vCPUs (AMD EPYC).", "Together these used 4.2 vCPU-hours."]}}